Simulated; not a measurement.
{"formula": "Zn3BeTe4", "space_group": "I-42m", "property": "quasiparticle band gap", "method": {"name": "G₀W₀ from r²SCAN, without phonons or spin–orbit coupling, but for the values that name the coupling", "program": "dft", "known_error": "In our tests on 16 semiconductors with heavy atoms, none an oxide, G₀W₀ from r²SCAN missed the measured band gap by 0.2 eV on average without spin–orbit coupling, and by 0.13 with it."}, "notes": ["For the gap with spin–orbit coupling, each band edge is moved as the coupling moves it in r²SCAN.", "The DFT code gives the quasiparticle levels, and our own scripts extrapolate them in plane waves and k-points and interpolate them onto a denser mesh of k-points.", "Coordinates of k are in the reciprocal axes of the conventional cell."], "caution": "Some of these results are doubtful; see the notes after them.", "values": {"band_gap_eV": 3.1, "gap_type": "direct, or nearly so", "valence_top_at": "Γ", "conduction_bottom_at": "Γ", "least_direct_gap_eV": 3.1, "numerical_error_eV": 0.06, "quasiparticle_weight_at_valence_top": 0.79, "quasiparticle_weight_at_conduction_bottom": 0.8, "gap_between_the_same_states_in_r²SCAN_eV": 2.39, "gap_between_the_same_states_with_bare_exchange_eV": 8.3, "band_gap_with_spin_orbit_eV": 2.82, "least_direct_gap_with_spin_orbit_eV": 2.82}, "structure": {"cell": {"a": 5.972, "c": 11.918}, "sites": [["Zn", "2a", 0, 0, 0], ["Zn", "4d", 0, 0.5, 0.25], ["Be", "2b", 0, 0, 0.5], ["Te", "8i", 0.2368, 0.2368, 0.3802]], "relaxed_in": "r²SCAN+rVV10", "starting_structure": "a calculated one from the Alexandria database"}, "ground_state": {"method": "r²SCAN+rVV10", "program": "dft", "energy_above_hull_meV_per_atom": 6, "band_gap_eV": 2.29, "band_gap_with_spin_orbit_eV": 2.02, "magnetic_order": "none"}, "notes_on_the_results": {"notes": ["G₀W₀ starts from r²SCAN without rVV10, whose gap on this structure is 2.32 eV.", "Other k-points, in another valley or along a flat band, lie so near an edge in energy that whether the gap is direct is too close to tell. Taken at face value, the conduction band is 0.01 eV higher at the zone-boundary point k = (0.5, 0.5, 0) than at Γ.", "In r²SCAN+rVV10 the conduction-band bottom is at the zone-boundary point k = (0.5, 0.5, 0), where G₀W₀'s band is too near its own bottom to tell which is lower.", "In r²SCAN, G₀W₀'s two edge states lie 0.07 eV farther apart than r²SCAN's own band edges.", "On 64 k-points, with the screening and the empty bands cut off at 100 eV, G₀W₀'s gap is an unconverged 3.12 eV. Extrapolating the mesh, from 32 and 64 points, changes that by +0.01 eV. Extrapolating the basis, by runs with harder PAW files and cutoffs of up to 260 eV on a coarser mesh, and by a remainder that is fitted to higher cutoffs in small cells, changes it by −0.03 eV. The numerical error is about ±0.06 eV, mostly from the basis."]}, "run_times": {"this_property": ["G₀W₀@r²SCAN quasiparticle energies with their ground state, 5 runs (8 atoms): from 11 s (4 k-points, 534 bands, 100 eV screening cutoff) to 57 s (32 k-points, 534 bands, 100 eV screening cutoff) on 4 vCPUs, summing to 2.5 min.", "G₀W₀@r²SCAN quasiparticle energies with their ground state, 2 runs (8 atoms): 22 s (4×4×4 k-mesh, 534 bands, 100 eV screening cutoff) and 45 s (4 k-points, 2,087 bands, 260 eV screening cutoff) on 16 vCPUs (AMD EPYC).", "r²SCAN+rVV10 single point with band energies, 2 runs (8 atoms, 75 k-points): 9 s (bands at 1 k-point) and 10 s (bands at 10 k-points) on 4 vCPUs.", "r²SCAN single point, 2 runs (8 atoms): 8 s (200 k-points) and 13 s (75 k-points) on 4 vCPUs.", "r²SCAN single point with band energies, 2 runs (8 atoms, 75 k-points): 8 s (bands at 25 k-points) and 21 s (bands at 49 k-points) on 4 vCPUs.", "r²SCAN+SOC single point with band energies (8 atoms, 75 k-points, with a search for the band edges over many further k-points): 11 s on 16 vCPUs (AMD EPYC).", "r²SCAN single point with band energies (8 atoms, 75 k-points, bands at 1 k-point): 8 s on 4 vCPUs (Intel Xeon).", "Together these used 36 vCPU-minutes."]}}